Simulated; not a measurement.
{"formula": "Cu2As2O7", "space_group": "C2/c", "property": "magnetic ground state among collinear orders", "method": {"name": "r²SCAN", "program": "dft", "known_error": "On insulators without a U in our tests, it told rightly whether a magnet has a net moment or is an antiferromagnet in 124 of 135, missed measured ordered moments by 0.4 μB on average, and gave an order to 9 of 22 that really have none. Its competing phases and elements may have used one too. Put on one zero, their energies agreed within 0.13 meV per atom in nine of ten, but about one magnetic run in fifty ended in another state."}, "notes": ["The moments are spins alone, and a site's is that within a sphere whose radius is about 0.4 of its atom's shortest bond.", "A label such as O3 counts that element's sites, in the structure's order."], "caution": "Some of these results are doubtful; see the notes after them.", "values": {"magnetic_order": "antiferromagnetic", "kind_of_order_is_decided_in_this_method": true, "net_moment_μB_per_formula_unit": 0.0, "site_moments_μB": {"Cu": [0.7, -0.7], "O3": [0.04, -0.04], "O4": [0.05, -0.05]}, "list_of_orders": [{"order": "the ground state's order (spins opposed in all of the Cu–Cu pairs at 3.06 Å, none at 3.31 Å and none at 4.57 Å)", "energy_meV_per_magnetic_atom": -26}, {"order": "spins opposed in all of the Cu–Cu pairs at 3.06 Å, all at 3.31 Å and all at 4.57 Å", "energy_meV_per_magnetic_atom": -24}, {"order": "spins opposed in all of the Cu–Cu pairs at 3.06 Å, none at 3.31 Å and all at 4.57 Å", "energy_meV_per_magnetic_atom": -17.8}, {"order": "spins opposed in all of the Cu–Cu pairs at 3.06 Å, all at 3.31 Å and none at 4.57 Å", "energy_meV_per_magnetic_atom": -16.1}, {"order": "parallel spins", "energy_meV_per_magnetic_atom": 0}]}, "structure": {"cell": {"a": 7.385, "b": 8.224, "c": 9.829, "beta": 112.04}, "sites": [["Cu", "8f", 0.0333, 0.1836, 0.49], ["As", "8f", 0.1945, 0.4854, 0.7062], ["O", "4e", 0, 0.5849, 0.25], ["O", "8f", 0.1136, -0.0001, 0.6306], ["O", "8f", 0.1575, 0.3413, 0.1151], ["O", "8f", 0.2322, 0.3312, 0.6086]], "relaxed_in": "r²SCAN", "starting_structure": "a measured one from the Crystallography Open Database"}, "measured": ["The measured magnetic order is antiferromagnetic, down to 2 K, by magnetisation and specific heat, on a single crystal (Arango et al., arXiv:1110.0447, 2011).", "A real order can be non-collinear, or repeat over a longer distance than any of the few arrangements that are calculated."], "ground_state": {"method": "r²SCAN", "program": "dft", "energy_above_hull_meV_per_atom": 1}, "notes_on_the_results": {"notes": ["By their coarse meshes of k-points, the list's energies can be several meV off.", "Spins are opposed in all of the Cu–Cu pairs at 3.08 Å and in none at 3.32 Å. The spins form (010) layers 1.1 to 3.0 Å apart, two up and two down.", "This is the lowest state found from 11 collinear starts. The list's distances and energies, per Cu, are from rougher runs with fewer k-points, on the structure relaxed from parallel spins. With the two compared states relaxed and with the full k-points, this state lies 27 meV per Cu below parallel spins. The list leaves out further states, from −13.2 up.", "Without a U, the gap in r²SCAN of a compound with moments on an open d shell can be several times too narrow."]}}